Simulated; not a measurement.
{"formula": "ScCoH3", "space_group": "Cmcm", "property": "magnetocrystalline anisotropy and orbital moments", "method": {"name": "r²SCAN with spin–orbit coupling, by second variation with a local stand-in for r²SCAN's exchange–correlation kernel in the spins' response", "program": "dft", "known_error": "Our tests hardly cover such a crystal, and so don't give its error."}, "notes": ["Orbital moments are means over a site's atoms, within atomic spheres, in second variation, and positive where parallel to the atom's spin.", "The finest k-mesh has 768 points, with 94 empty bands and a smearing of 0.05 eV.", "The anisotropy is for 0 K, and includes the dipolar energy. We haven't tested the orbital moments against measurements.", "The remaining notes are on the crystal's structure and ground state.", "r²SCAN can choose the wrong magnetic order, or give one to a crystal that really has none."], "caution": "Some of these results are doubtful; see the notes after them.", "values": {"anisotropy_constant_MJ_per_m3": 0.24, "anisotropy_energy_meV_per_magnetic_atom": 0.059, "easy_axis": "[1 0 0]", "hard_axis": "[0.04 1 0]", "direction_is_clear_of_the_known_error": null, "orbital_moments_μB": {"spins along [1 0 0]": {"Co": 0.027}, "spins along c": {"Co": 0.036}}}, "structure": {"cell": {"a": 3.481, "b": 10.449, "c": 4.286}, "sites": [["Sc", "4c", 0, 0.1288, 0.25], ["Co", "4c", 0, 0.4198, 0.25], ["H", "4c", 0, 0.9237, 0.25], ["H", "8f", 0, 0.3141, 0.5041]], "relaxed_in": "r²SCAN", "starting_structure": "a calculated one, made by putting other elements into a structure from the Materials Project or the Crystallography Open Database and relaxing it with the learned potential PET-OMat"}, "ground_state": {"method": "r²SCAN", "program": "dft", "energy_above_hull_meV_per_atom": 0, "magnetic_order": "antiferromagnetic"}, "notes_on_the_results": {"notes": ["In the calculated order, spins are opposed in all of the Co–Co pairs at 2.72 Å and in all at 3.48 Å. The real crystal's pattern can be another.", "These values may be far off, even in sign, since it is an insulator whose Co has 4 of one spin's d orbitals, and 3 of the other's, over 80% full.", "Spin–orbit coupling is added to the collinear state by second variation. In r²SCAN the spin moments within atomic spheres are Co ±0.87 μB. Without spin–orbit coupling, and on a rough k-mesh, the gap is about 0.4 eV.", "The easiest direction comes out as [1 0 0]. Spins along c cost 0.059 meV per magnetic atom more, and along [0.04 1 0], the hardest, 0.068. The barrier between the first two is K = 0.243 MJ/m³, to within about 0.001 from the k-points and their smearing. In our tests on insulators semilocal functionals have missed by as much as this K, so which direction is easiest is in some doubt. The order has less symmetry than the crystal, and this is for the domain whose spins are reversed by the shortest step along [1 −1 0] and kept by that along [110].", "In meV per magnetic atom, the energy along c less that along [1 0 0] is made of +0.058 from spin–orbit coupling in second variation and +0.002 from the dipolar fields of every atom's moment, an anion's too (without a sample's shape). Half the change in each element's spin–orbit energy is Sc −0.001, Co +0.059, H +0.000. That splits what two elements cause together equally between them, and would add up to the first part if second order were exact.", "The DFT code's own check of how the spins respond is poor here, so second variation may be far off a self-consistent result.", "The remaining notes are on the crystal's structure and ground state.", "Calculated moments can open a gap as narrow as this crystal's in one that is really a metal, as r²SCAN's do in TaSe₂, though a real gap may also be wider."]}, "run_times": {"this_property": ["r²SCAN single point with force-theorem magnetic anisotropy, 2 runs (20 atoms, 96 k-points, spin-polarised): 29 s and 97 s (768-point k-mesh for the non-self-consistent bands) on 16 vCPUs (Intel Xeon).", "pymatgen, Ewald sums of magnetic dipoles: 1 s on 4 vCPUs (AMD EPYC).", "Together these used 34 vCPU-minutes."]}}